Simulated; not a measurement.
{"material": "amorphous SiO₂/largely crystalline HfO₂ with an oxide layer of 50% B and 50% P", "family": "dipole layers between amorphous silica and largely crystalline hafnia", "design": {"dopant": "P", "codopant": "B", "share": 50}, "added_cations_1e14_per_cm2": {"B": 3.63, "P": 3.63}, "method": "Learned potentials made this structure. NEP89 quenched the two films, and PET-MAD relaxed them, and then, with every mass set to 25 u, melted the middle of the stack at 5000 K, held it at 3200 K for 4.5 ps, cooled it to 1400 K in 9 ps and then to 100 K, and relaxed it. r²SCAN at 500 eV (PAW, Γ point, dipole correction) then relaxed it for up to 12 steps, towards 0.12 eV/Å. Atoms tagged 0 stayed where the potentials put them, and those tagged 2 moved as one body. The undoped stacks' and crystalline oxides' values were calculated beforehand in the DFT code, with the same PAW files. A threshold shift is the vacuum step of a blank, which is the same stack with a layer of HfO₂, less this stack's. In trials with P alone, no chain of bonds joined the silica to the hafnia in 3 of 16 cells. The shift of such a cell is that of two separate faces with the oxide between them, and not of a bonded gate stack.", "check_against_measurements": "This method missed its check: for six elements, differences between mean shifts were 0.32 V off, where 0.25 was allowed and predicting no change gives 0.44. That supports a large change's direction, and not its size. The other quantities are unchecked. No measured shift was compared for B. No measured shift was compared for P.", "limits": "There is no silicon channel, gate metal or fixed charge, and the layer was put at the interface by hand. The potentials have no explicit long-range electrostatics. PET-MAD's energies favour large dipoles more than r²SCAN's do, so it probably exaggerates differences between layers. The slab's free faces can set its gap. The melt's height is fixed by an assumed volume for each oxide, which the added thickness mostly repeats.", "note": "This is one small glass. Its step scatters from glass to glass by 0.6 to 1.2 V, depending on the layer, so only the mean of many is a prediction. A state's shares are as the DFT code divides it among the atoms, and another division would give other shares.", "zero_of_the_shifts": "The blank only adds HfO₂ to HfO₂, which should shift nothing, yet its vacuum step lies 0.26 ± 0.05 V from that of the stack with no layer, for an unknown cause. So the zero of these shifts is unsure by about that much, and those from the blank were mostly more negative than the measured ones.", "threshold_shift_of_all_cells_V": {"mean": -0.343, "standard_error": 0.113, "cells": 126, "mean_from_the_stack_with_no_layer": -0.078}, "r2SCAN": {"vacuum_step_hafnia_less_silica_eV": -2.542, "slab_gap_eV": 2.883, "highest_filled_state_shares": {"Si": 0.01, "O": 0.93, "Hf": 0.0, "P": 0.05, "B": 0.0}, "lowest_empty_state_shares": {"Si": 0.0, "O": 0.4, "Hf": 0.6, "P": 0.0, "B": 0.0}, "threshold_shift_V": 1.063, "largest_force_left_eV_per_angstrom": 0.119, "dopants": {"B": {"effective_coordination_number": 2.91, "oxygen_bond_angstrom": 1.366, "share_of_its_oxygens_on_Si": 0.33, "share_of_its_oxygens_on_Hf": 0.5}, "P": {"effective_coordination_number": 3.94, "oxygen_bond_angstrom": 1.534, "share_of_its_oxygens_on_Si": 0.06, "share_of_its_oxygens_on_Hf": 0.75}}, "Si_O_Si_bridges": 44, "oxygens_on_one_Si": 8, "O_O_bonds": 0}, "structure_from_the_learned_potentials": {"cell_angstrom": [10.5, 10.5, 29.0], "elements": "Si O Si O O O O O O Si O O Si O O O Si O O O Si O O O Si O O O O O Si O Si Si Si Si Si Si O O O O O Si Si O O O Si O O Si O Si Si O O Si O Si O O O O Si O O O O O Si O O Hf O O O O O O O O Hf Hf O Hf O O Hf O O O O O O O O O Hf Hf Hf Hf Hf Hf Hf O Hf O O O O O Hf Hf Hf Hf O O O Hf O O O Hf O O O Hf O O O O O Hf Hf O O O O Hf O Hf O O O P P P O O O O O B O O O O B O P O O B O O B O", "tags": "001010011000010001111111000001010000111000110110110101100110010001101110211221221112112121212112221212111221111211212211222211222212122112121221111111111111111111111111", "positions_angstrom": [[4.132, 8.754, 5.704], [2.688, 8.373, 5.002], [9.919, 9.843, 13.437], [7.721, 10.191, 6.065], [8.847, 9.145, 12.443], [3.812, 10.216, 6.312], [1.936, 1.716, 5.822], [4.446, 2.147, 10.013], [3.077, 9.218, 12.167], [5.612, 3.394, 6.416], [0.353, 2.418, 7.912], [10.269, 0.332, 6.418], [8.254, 7.881, 8.239], [9.414, 2.55, 10.099], [8.756, 3.938, 7.674], [3.432, 5.638, 8.122], [9.342, 2.672, 8.505], [2.108, 2.908, 10.465], [1.758, 7.026, 11.896], [6.915, 2.246, 10.112], [3.191, 7.704, 11.506], [5.605, 4.532, 10.583], [8.392, 4.152, 12.118], [1.23, 6.253, 9.495], [0.407, 1.832, 6.374], [3.043, 1.366, 8.091], [9.001, 9.326, 8.222], [4.945, 4.82, 5.992], [0.233, 7.231, 5.323], [10.386, 8.344, 10.559], [9.237, 6.753, 5.762], [3.283, 7.802, 9.851], [8.638, 3.799, 6.047], [2.546, 6.866, 8.747], [3.883, 5.871, 6.567], [1.753, 7.31, 5.849], [0.552, 6.878, 10.824], [6.329, 4.181, 14.679], [2.313, 0.354, 10.351], [9.83, 2.774, 5.546], [2.514, 5.866, 5.672], [5.71, 3.415, 8.02], [1.407, 3.845, 12.947], [2.5, 3.063, 12.066], [7.04, 8.724, 5.846], [9.713, 7.532, 15.925], [8.482, 0.027, 10.446], [8.46, 1.379, 8.027], [5.659, 3.153, 9.666], [8.199, 1.841, 12.372], [4.424, 7.41, 6.592], [8.876, 8.965, 10.813], [5.634, 8.903, 5.042], [4.95, 5.092, 12.018], [8.244, 1.602, 10.758], [9.16, 6.843, 7.385], [8.917, 5.226, 5.334], [2.921, 1.708, 9.671], [8.002, 7.877, 9.867], [3.354, 1.25, 6.523], [6.888, 8.104, 7.367], [9.988, 5.784, 11.352], [7.098, 3.296, 5.75], [4.581, 2.198, 6.011], [8.854, 0.055, 7.177], [0.626, 0.046, 12.552], [2.762, 1.51, 12.604], [1.863, 7.658, 7.469], [7.876, 6.653, 12.441], [4.36, 6.635, 11.919], [2.175, 0.106, 11.968], [8.114, 7.74, 5.099], [9.216, 1.435, 23.944], [9.948, 10.301, 20.005], [2.723, 3.313, 18.532], [6.407, 1.432, 23.994], [9.217, 4.937, 23.942], [0.375, 1.664, 19.932], [1.477, 3.183, 22.182], [3.972, 8.433, 23.945], [3.094, 6.291, 18.184], [5.485, 5.019, 19.831], [0.885, 4.728, 14.607], [0.011, 10.182, 23.571], [9.06, 0.193, 14.562], [4.304, 3.318, 19.819], [3.967, 1.44, 23.94], [5.217, 3.62, 17.866], [7.844, 1.434, 22.471], [5.321, 8.381, 20.402], [4.008, 6.682, 21.985], [8.28, 1.42, 20.326], [9.223, 8.435, 23.944], [0.291, 2.883, 17.742], [3.348, 1.367, 16.997], [3.964, 4.937, 23.946], [6.406, 4.933, 23.995], [4.002, 3.19, 21.985], [6.816, 4.879, 18.119], [5.261, 6.684, 23.571], [4.1, 6.561, 19.837], [2.596, 4.935, 22.469], [7.435, 1.084, 18.186], [9.584, 6.625, 19.91], [1.628, 5.006, 18.066], [6.727, 3.184, 22.181], [0.014, 6.684, 23.566], [8.927, 10.357, 18.367], [7.602, 3.254, 14.189], [5.678, 1.621, 19.487], [3.513, 9.736, 18.666], [9.253, 3.182, 21.987], [9.424, 3.195, 19.847], [3.874, 3.124, 16.479], [7.844, 4.934, 22.47], [4.712, 10.487, 20.032], [9.256, 10.182, 21.987], [1.158, 4.934, 23.992], [10.29, 8.366, 20.38], [1.915, 1.321, 18.406], [1.157, 1.433, 23.998], [6.413, 8.435, 23.996], [6.73, 10.183, 22.179], [5.256, 3.184, 23.569], [0.779, 0.784, 16.696], [10.367, 5.16, 16.6], [6.732, 6.685, 22.184], [5.264, 10.182, 23.569], [1.48, 10.184, 22.182], [4.007, 10.18, 21.988], [8.204, 4.982, 20.293], [9.257, 6.685, 21.984], [2.334, 4.393, 16.146], [2.599, 8.435, 22.471], [2.593, 1.434, 22.472], [7.936, 3.18, 18.376], [0.209, 4.866, 19.622], [1.483, 6.686, 22.177], [2.652, 8.24, 20.285], [0.007, 3.182, 23.571], [6.725, 4.944, 16.089], [7.849, 8.434, 22.472], [1.164, 8.432, 23.994], [3.17, 1.403, 20.26], [5.873, 5.046, 13.363], [9.844, 6.519, 17.064], [0.0, 2.062, 16.442], [8.892, 5.609, 12.483], [1.268, 6.703, 14.926], [6.061, 7.114, 18.469], [7.174, 0.448, 16.22], [0.279, 8.729, 14.218], [9.651, 5.422, 13.816], [0.324, 7.634, 14.967], [2.963, 4.948, 20.407], [8.561, 6.348, 17.918], [7.795, 8.09, 20.112], [0.383, 6.967, 18.122], [2.427, 9.192, 19.33], [5.102, 3.17, 14.989], [6.477, 8.284, 19.357], [3.798, 3.995, 12.28], [1.3, 9.914, 19.082], [8.067, 3.086, 12.927], [0.313, 2.804, 15.176], [8.97, 1.746, 16.412], [8.342, 0.703, 15.606], [6.375, 9.719, 18.765]]}, "structure_after_r2SCAN": {"cell_angstrom": [10.5, 10.5, 29.0], "elements": "Si O Si O O O O O O Si O O Si O O O Si O O O Si O O O Si O O O O O Si O Si Si Si Si Si Si O O O O O Si Si O O O Si O O Si O Si Si O O Si O Si O O O O Si O O O O O Si O O Hf O O O O O O O O Hf Hf O Hf O O Hf O O O O O O O O O Hf Hf Hf Hf Hf Hf Hf O Hf O O O O O Hf Hf Hf Hf O O O Hf O O O Hf O O O Hf O O O O O Hf Hf O O O O Hf O Hf O O O P P P O O O O O B O O O O B O P O O B O O B O", "tags": "001010011000010001111111000001010000111000110110110101100110010001101110211221221112112121212112221212111221111211212211222211222212122112121221111111111111111111111111", "positions_angstrom": [[4.132, 8.754, 5.704], [2.688, 8.373, 5.002], [9.986, 9.519, 13.362], [7.721, 10.191, 6.065], [8.912, 8.883, 12.348], [3.812, 10.216, 6.312], [1.936, 1.716, 5.822], [4.501, 1.998, 10.017], [3.126, 9.082, 12.209], [5.612, 3.394, 6.416], [0.353, 2.418, 7.912], [10.269, 0.332, 6.418], [8.254, 7.881, 8.239], [9.44, 2.5, 10.092], [8.756, 3.938, 7.674], [3.432, 5.638, 8.122], [9.342, 2.672, 8.505], [2.131, 2.755, 10.403], [1.712, 6.945, 11.869], [6.947, 2.18, 10.08], [3.176, 7.586, 11.52], [5.558, 4.406, 10.591], [8.369, 4.024, 12.021], [1.249, 6.171, 9.46], [0.407, 1.832, 6.374], [3.043, 1.366, 8.091], [9.001, 9.326, 8.222], [4.945, 4.82, 5.992], [0.233, 7.231, 5.323], [10.431, 8.276, 10.414], [9.237, 6.753, 5.762], [3.282, 7.756, 9.879], [8.638, 3.799, 6.047], [2.546, 6.866, 8.747], [3.883, 5.871, 6.567], [1.753, 7.31, 5.849], [0.536, 6.799, 10.758], [6.294, 3.919, 14.588], [2.392, 0.202, 10.35], [9.83, 2.774, 5.546], [2.514, 5.866, 5.672], [5.71, 3.415, 8.02], [1.257, 3.628, 12.758], [2.464, 2.904, 11.996], [7.04, 8.724, 5.846], [9.714, 7.151, 15.817], [8.536, -0.047, 10.442], [8.46, 1.379, 8.027], [5.666, 3.058, 9.642], [8.231, 1.713, 12.328], [4.424, 7.41, 6.592], [8.928, 8.887, 10.726], [5.634, 8.903, 5.042], [4.89, 4.947, 12.007], [8.276, 1.523, 10.712], [9.16, 6.843, 7.385], [8.917, 5.226, 5.334], [2.979, 1.567, 9.668], [8.0, 7.818, 9.85], [3.354, 1.25, 6.523], [6.888, 8.104, 7.367], [9.914, 5.75, 11.268], [7.098, 3.296, 5.75], [4.581, 2.198, 6.011], [8.854, 0.055, 7.177], [0.678, -0.202, 12.539], [2.742, 1.378, 12.596], [1.863, 7.658, 7.469], [7.778, 6.472, 12.438], [4.313, 6.489, 11.928], [2.22, -0.054, 11.962], [8.114, 7.74, 5.099], [9.233, 0.862, 23.698], [9.962, 9.746, 19.75], [2.708, 2.759, 18.281], [6.424, 0.86, 23.748], [9.234, 4.365, 23.695], [0.391, 1.107, 19.666], [1.494, 2.611, 21.936], [3.989, 7.861, 23.699], [3.133, 5.719, 17.946], [5.474, 4.443, 19.663], [0.815, 4.4, 14.466], [0.028, 9.609, 23.324], [9.071, -0.171, 14.443], [4.288, 2.74, 19.57], [3.984, 0.867, 23.694], [5.223, 3.055, 17.676], [7.862, 0.862, 22.225], [5.329, 7.837, 20.205], [4.025, 6.11, 21.739], [8.306, 0.847, 20.095], [9.24, 7.863, 23.698], [0.258, 2.437, 17.531], [3.356, 0.857, 16.72], [3.981, 4.365, 23.699], [6.423, 4.36, 23.749], [4.019, 2.618, 21.739], [6.818, 4.347, 18.01], [5.278, 6.111, 23.324], [4.115, 6.002, 19.598], [2.613, 4.362, 22.223], [7.426, 0.55, 18.0], [9.608, 6.084, 19.691], [1.622, 4.482, 17.847], [6.744, 2.612, 21.935], [0.031, 6.111, 23.32], [8.919, 9.8, 18.131], [7.645, 3.127, 14.119], [5.675, 1.043, 19.281], [3.526, 9.157, 18.375], [9.27, 2.61, 21.741], [9.459, 2.642, 19.603], [3.873, 2.641, 16.252], [7.861, 4.362, 22.224], [4.684, 9.905, 19.772], [9.273, 9.61, 21.74], [1.175, 4.362, 23.746], [10.312, 7.819, 20.157], [1.912, 0.774, 18.091], [1.174, 0.86, 23.752], [6.43, 7.863, 23.75], [6.748, 9.61, 21.932], [5.274, 2.612, 23.322], [0.735, 0.386, 16.395], [10.28, 4.697, 16.401], [6.749, 6.113, 21.938], [5.281, 9.61, 23.323], [1.497, 9.612, 21.936], [4.024, 9.608, 21.741], [8.198, 4.446, 20.054], [9.274, 6.113, 21.738], [2.295, 3.891, 15.939], [2.616, 7.863, 22.224], [2.61, 0.862, 22.225], [7.927, 2.638, 18.214], [0.216, 4.318, 19.434], [1.5, 6.113, 21.93], [2.665, 7.7, 20.022], [0.024, 2.61, 23.325], [6.649, 4.599, 16.034], [7.866, 7.862, 22.226], [1.181, 7.86, 23.747], [3.166, 0.829, 20.003], [5.808, 4.856, 13.352], [9.835, 6.072, 16.887], [-0.068, 1.667, 16.208], [8.842, 5.483, 12.403], [1.295, 6.341, 14.898], [6.06, 6.547, 18.305], [7.133, -0.014, 16.036], [0.317, 8.378, 14.14], [9.645, 5.26, 13.708], [0.346, 7.277, 14.884], [2.957, 4.391, 20.159], [8.566, 5.905, 17.755], [7.798, 7.554, 19.909], [0.423, 6.434, 17.932], [2.428, 8.632, 19.04], [5.13, 2.807, 14.805], [6.479, 7.738, 19.157], [3.707, 3.881, 12.285], [1.304, 9.361, 18.787], [8.089, 2.959, 12.851], [0.188, 2.445, 14.956], [8.909, 1.329, 16.264], [8.304, 0.284, 15.452], [6.375, 9.147, 18.532]]}, "run_times": ["melt and quench of 2 cells with the learned potential PET-MAD, 64 runs (168 atoms): 2,124 to 6,098 s each on 4 vCPUs (AMD EPYC, Intel Xeon).", "r²SCAN relaxation, 128 runs (168 atoms): 118 to 1,279 s each on 16 vCPUs (AMD EPYC, Intel Xeon).", "HSE06 single point, 4 runs (168 atoms): 417 to 1,063 s each on 16 vCPUs (AMD EPYC, Intel Xeon)."]}